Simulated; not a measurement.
{"formula": "ScIr2", "space_group": "Fd-3m", "property": "surface energy and work function", "of": {"face": "(1 1 1)", "terminations": ["half a plane of Sc, with Ir at 0.53 Å beneath it as cut", "half a plane of Sc, with 3 Ir at 1.59 Å beneath it as cut"]}, "method": {"name": "r²SCAN on a slab", "program": "dft", "known_error": "In our r²SCAN tests, work functions were 0.2 eV too low on average and up to 0.7 (37 faces of 16 crystals), and five elements' mean surface energies within 21% of measurement; compounds' are untested."}, "notes": ["The surface stress is rough: in our test on one face of a metal, it went from 0.8 to 1.9 N/m with the mesh and the thickness.", "The cut leaves half of one plane on each side, and a face that ends in a whole plane can have very different values.", "The cut breaks 38.4 Sc–Ir (3.05 Å), 12.8 Ir–Ir (2.60 Å) and 8.5 Sc–Sc (3.19 Å) bonds per nm², for the two new faces together.", "The slab's two sides differ, so its energy and stress are their means, and any pair of numbers is in the order of the terminations.", "The slab is bare and stoichiometric. A learned potential (PET-OMat) chose its cut and starting positions, from which r²SCAN relaxed it, with its middle held. A reconstruction may have been missed, and no other thickness was tried.", "The values leave out spin–orbit coupling.", "The remaining notes are on the crystal's structure and ground state.", "A real form can lie above another if it is made at high pressure or temperature. DFT can also misrank two forms, as r²SCAN puts rutile above anatase, and hcp Co above bcc."], "caution": "The crystal's structure or ground state is in some doubt; see the notes after the results.", "values": {"mean_surface_energy_J_per_m2": 2.27, "work_function_eV": [3.96, 3.65], "mean_tensile_surface_stress_averaged_over_directions_N_per_m": 2.1, "outer_atoms_move_out_from_slab_middle_A": [{"Sc": -0.29}, {"Sc": -0.42}]}, "structure": {"origin_choice": 2, "cell": {"a": 7.359}, "sites": [["Sc", "8a", 0.125, 0.125, 0.125], ["Ir", "16d", 0.5, 0.5, 0.5]], "relaxed_in": "r²SCAN", "starting_structure": "a measured one from the Crystallography Open Database", "slab": {"atoms": 48, "thickness_A": 17.0, "surface_cell": {"a": 5.2, "b": 9.01, "gamma": 90.0}}}, "ground_state": {"method": "r²SCAN", "program": "dft", "energy_above_hull_meV_per_atom": 37, "magnetic_order": "none"}, "notes_on_the_results": {"notes": ["Another cut of this face gives 2.4 J/m², as the mean of its two sides.", "Another cut of this face gives 2.3 J/m².", "The remaining notes are on the crystal's structure and ground state.", "The crystal lies 37 meV per atom above another structure of this formula, one from OQMD in space group P6_3/mmc."]}, "run_times": {"this_property": ["The learned potential PET-OMat, first guess at the structure, which DFT may not use (6 atoms): 9 s on 4 vCPUs (AMD EPYC).", "The learned potential PET-OMat, screening and relaxations of candidate slabs, 4 runs (at most 112 atoms): from 62 s (1 face) to 4.0 min (7 faces) on 16 vCPUs, summing to 7.9 min.", "r²SCAN relaxation in a fixed cell, 9 runs (cell with vacuum): from 13 s (24 atoms, 49 k-points, 5 steps) to 3.0 min (60 atoms, 21 k-points, 6 steps) on 16 vCPUs, summing to 10 min.", "r²SCAN single point, 11 runs: from 14 s (24 atoms, 121 k-points, cell with vacuum) to 97 s (12 atoms, 1,100 k-points) on 16 vCPUs, summing to 9.2 min.", "r²SCAN single point, 4 runs: from 34 s (6 atoms, 1,936 k-points) to 2.8 min (12 atoms, 1,056 k-points) on 4 vCPUs, summing to 4.9 min.", "r²SCAN single point (48 atoms, 66 k-points, cell with vacuum): 6 s on one H100 GPU.", "Together these used 7.6 vCPU-hours and 6 s of an H100.", "These runs were for 9 cuts of its faces together."]}}